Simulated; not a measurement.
{"formula": "Th2Zn2In", "space_group": "Cmmm", "property": "optical response and colour of a metal", "method": {"name": "r²SCAN", "program": "dft", "known_error": "In our tests on 21 metals, its reflectance near 633 nm missed the measured one by 4 percentage points in the median, but by 19 to 28 in copper, TiN and AuAl₂, and in an earlier test by 38 in VN."}, "notes": ["The spectrum is that of independent particles, without local fields or spin–orbit coupling. The free electrons' damping isn't calculated, but taken as 0.1 eV. The transitions between bands are smeared by 0.1 eV, and their lifetimes, which would smooth peaks and dips, are left out.", "A reflectance is a flat surface's at normal incidence, and the colour is that of its mirror reflection in daylight. They and ε are means over polarisations. The film is free-standing and has that mean ε, and the sunlight is AM1.5G. The sphere is far smaller than the wavelength, and a value for a range is a mean over photon energy.", "The lowest plasmon is taken as the first energy at which ε₁ rises through zero with an ε₂ under 2, or under 5 if that zero is sharp. The strongest peak of energy loss can lie far higher. Over 8 eV ε₁ often grazes zero, so the plasmon can be many eV wide, and another zero could have counted. Its energy hasn't been tested against measurement."], "values": {"unscreened_plasma_energy_of_free_electrons_eV": 2.92, "least_unscreened_plasma_energy_over_polarisations_eV": 2.68, "polarisation_of_plasmon_and_onset": "along c", "lowest_plasmon_eV": 13.57, "interband_onset_eV": null, "reflectance_percent": {"450 nm": 67, "550 nm": 68, "633 nm": 68, "650 nm": 68}, "permittivity_at_633_nm": {"ε1": -11, "ε2": 34}, "interband_ε2": {"0.5 eV": 55, "0.75 eV": 46, "1 eV": 43, "1.25 eV": 40, "1.5 eV": 45, "2 eV": 32, "3 eV": 10, "5 eV": 6.9}, "plasmonic_quality_−ε1/ε2_at_633_nm": 0.33, "colour_CIELAB": {"L*": 86, "a*": -1, "b*": 1, "C*": 1}, "sunlight_absorbed_by_an_opaque_piece_percent": 35, "daylight_through_a_10_nm_film_percent": 15, "width_of_hyperbolic_range_eV": 0.0, "absorption_of_a_small_sphere_in_water_um2_per_um3": {"400 to 700 nm": 13, "700 to 1350 nm": 3.0}, "mean_interband_ε2_from_800_to_2500_nm": 45}, "structure": {"cell": {"a": 4.545, "b": 14.434, "c": 3.701}, "sites": [["Th", "4i", 0, 0.1263, 0], ["Zn", "4j", 0, 0.2981, 0.5], ["In", "2c", 0.5, 0, 0.5]], "relaxed_in": "r²SCAN", "starting_structure": "a calculated one from the Alexandria database"}, "ground_state": {"method": "r²SCAN", "program": "dft", "energy_above_hull_meV_per_atom": 0, "magnetic_order": "none"}, "notes_on_the_results": {"notes": ["The free electrons' plasma energy is 2.92 eV (2.7 along a, 2.7 along b and 3.4 along c). The plasmon is given for light polarised along c, where the crystal conducts best. That polarisation's ε₁ first rises through zero at 0.55 eV, but with an ε₂ of 65 that is too damped to count as a plasmon. The lowest zero that is sharp, or has little loss, is the plasmon at 13.57 eV.", "For light polarised along c, the ε₂ of the transitions between bands is already over 1 at 0.3 eV, the lowest energy that is looked at, so no onset is given. A clear window, in which it stays under 1 just above the plasmon, is looked for only where the plasmon lies under 5 eV.", "At 633 nm, depending on the polarisation, it reflects 66% along a, 67% along b and 71% along c, a contrast of 6 points by the unrounded values.", "The absorption of a small sphere of it in water has no strong, clear peak between 0.5 and 5 eV, but rises to 69 μm² per μm³ by 5 eV. The sphere's plasmon needs ε₁ near −3.5 and a small ε₂.", "From 4.13 eV to 4.63 eV, ε₁ is negative for one polarisation and positive for another, and that is the widest of several such stretches. But to count as hyperbolic it has to be larger in size than ε₂ in both, and no such range is 0.05 eV wide. Within that stretch it comes nearest at 4.44 eV, where ε is 0.73 + 7.5i along a, −2.7 + 6.9i along b and −1.7 + 7.9i along c."]}, "run_times": {"this_property": ["r²SCAN single point with independent-particle optics (5 atoms, 480 k-points, 120-point k-mesh for the optics, 90 bands, k·p interpolation between the k-points): 28 s on 4 vCPUs (AMD EPYC)."]}}